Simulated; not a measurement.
{"formula": "CsSnF3", "space_group": "Pnma", "property": "band gap", "method": {"name": "HSE06, without phonons or spin–orbit coupling, but for the values that name the coupling", "program": "dft", "known_error": "In our tests on ten ionic halides to which it gave 4 to 6 eV, HSE06 was 1.1 to 2.6 eV narrower than the measured band gap."}, "notes": ["HSE06's band edges were sought on its k-mesh, at points where the ground state's bands lie at or near their edges, and where its own levels pointed to a narrower gap. So a place that symmetry doesn't fix is usually taken from those bands, and is only rough.", "The change that spin–orbit coupling makes to the gap is from HSE06 made self-consistent with it.", "Coordinates of k are in the reciprocal axes of the conventional cell."], "structure": {"cell": {"a": 6.824, "b": 4.467, "c": 14.676}, "sites": [["Cs", "4c", 0.0408, 0.25, 0.1453], ["Sn", "4c", 0.451, 0.25, 0.8873], ["F", "4c", 0.0965, 0.25, 0.3663], ["F", "4c", 0.1879, 0.25, 0.9522], ["F", "4c", 0.2936, 0.25, 0.7688]], "relaxed_in": "r²SCAN", "starting_structure": "a measured one from the Crystallography Open Database"}, "values": {"band_gap_eV": 4.72, "gap_type": "indirect, but nearly direct", "valence_top_at": "near k = (0, 0.4, 0)", "conduction_bottom_at": "near k = (0, 0.45, 0)", "least_direct_gap_eV": 4.74, "least_direct_gap_at": "near k = (0, 0.45, 0)", "band_gap_with_spin_orbit_eV": 4.7, "least_direct_gap_with_spin_orbit_eV": 4.72}, "ground_state": {"method": "r²SCAN", "program": "dft", "energy_above_hull_meV_per_atom": 10, "band_gap_eV": 4.12, "band_gap_with_spin_orbit_eV": 4.1, "magnetic_order": "none"}, "notes_on_the_results": {"notes": ["At their nearest, the two edges' k-points lie 0.08 Å⁻¹ apart.", "The remaining notes are on the crystal's structure and ground state.", "The crystal's relaxation began in space group P2_1/c with 20 atoms in the primitive cell, and ended within 0.03 Å of the higher symmetry of space group Pnma."]}, "run_times": {"this_property": ["HSE06 single point with band energies, 2 runs (20 atoms): 21 s (8 k-points, bands at 2 k-points) and 34 s (18 k-points, bands at 8 k-points) on 16 vCPUs (AMD EPYC).", "HSE06+SOC single point with band energies (20 atoms, 8 k-points, bands at 2 k-points): 3.0 min on 32 vCPUs (Intel Xeon).", "Together these used 1.8 vCPU-hours."]}}